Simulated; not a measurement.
{"formula": "Pm(CN2)Cl", "space_group": "P2_1/m", "property": "band gap", "method": {"name": "HSE06, without phonons or spin–orbit coupling", "program": "our DFT code"}, "notes": ["HSE06's band edges were sought on its k-mesh, at points where the ground state's bands lie at or near their edges, and where its own levels pointed to a narrower gap. So a place that symmetry doesn't fix is usually taken from those bands, and is only rough.", "Real 4f levels can lie within the gap, and absorb light below it.", "Coordinates of k are in the reciprocal axes of the conventional cell.", "The remaining notes are on the crystal's structure and ground state.", "Pm is calculated as trivalent, with its 4f electrons held in the core, so their moment and levels are left out. Its PAW file is pslibrary's, regenerated with an added f projector that was set by agreement with VASP."], "values": {"band_gap_eV": 4.54, "gap_type": "indirect", "valence_top_at": "near k = (0.5, 0.15, 0)", "conduction_bottom_at": "Γ", "least_direct_gap_eV": 4.91, "least_direct_gap_at": "near k = (0.39, 0, −0.14)"}, "structure": {"cell": {"a": 5.318, "b": 3.858, "c": 7.457, "beta": 99.54}, "sites": [["Pm", "2e", 0.1692, 0.25, 0.2357], ["C", "2e", 0.3491, 0.25, 0.8586], ["N", "2e", 0.1241, 0.25, 0.8829], ["N", "2e", 0.57, 0.25, 0.8385], ["Cl", "2e", 0.7482, 0.25, 0.4617]], "relaxed_in": "r²SCAN", "starting_structure": "a calculated one from the Alexandria database"}, "ground_state": {"method": "r²SCAN", "program": "our DFT code", "energy_above_hull_meV_per_atom": 0, "band_gap_eV": 3.75, "magnetic_order_without_4f_moments": "none"}, "notes_on_the_results": {"on_the_method": {"known_error": "In our tests on ten ionic halides to which it gave 4 to 6 eV, HSE06 was 1.1 to 2.6 eV narrower than the measured band gap."}}, "run_times": {"this_property": ["Our DFT code, HSE06 single point with band energies (10 atoms, 36 k-points, bands at 5 k-points): 41 s on 16 vCPUs (Intel Xeon)."]}}